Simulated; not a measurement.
{"compound": "Cu4(O2CCF3)4", "formula": "C8Cu4F12O8", "g_per_mol": 706.2, "ligands_with_charges_guessed_from_their_bond_lengths": {"O2CCF3": "FC(F)(F)C(=O)[O-], bound by 2 O to 2 metal atoms"}, "crystal": "The start is a measured structure (at 213 K, F. Albert Cotton et al., 2000, doi:10.1021/ic000663h; COD 4321694). Some of its sites were disordered, and only one of each was kept. As it's used here, it's in P2_1/c and is made of molecules, with 4 C8Cu4F12O8 in a primitive cell.", "method": "Plane-wave PAW DFT in VASP 6.6.1, at 520 eV, without spin–orbit coupling. rev-vdW-DF2 relaxed the crystal, with its cell and in its starting symmetry unless a mode at Γ proved clearly unstable, and the free molecule. r²SCAN-D4, r²SCAN+rVV10 and, in all but the dearest crystals, PBE0-D4 are single points on those structures. The compound is taken to stay this crystal and to evaporate whole: melting, other crystal forms, the loss of a ligand and decomposition weren't calculated, so a value doesn't show that it can be sublimed. Each molecule is in a cube that keeps it over 9 Å from its images, with a dipole correction. The crystal's k-mesh is 2×2×1 for its energies, in a primitive cell of 9.8×12.1×14.9 Å, and repeats over at least 10.5 Å for its relaxation. PBE0's exact exchange is cut off at 7 Å in both phases. No other size of molecule was tried in the vapour. Its vibrations weren't calculated, so it has no vapour pressure, and the crystal's stability is untested.", "known_errors": ["In a check against measurements, rev-vdW-DF2 met our marks for enthalpies and temperatures, but missed our mark for changes between like compounds. They're mostly halides, carbonyls, cyclopentadienyls and β-diketonates, with no amide or alkoxide. Some vibrations, single points and gases' shapes were redone after its first scores.", "On 69 measured crystals the enthalpy's mean error was 13% in rev-vdW-DF2, 13% in r²SCAN-D4, 19% in r²SCAN+rVV10 and 11% in PBE0-D4, with biases of +8%, +3%, +17% and +3%. Part of that is the measurements', as two of one compound differ by 13% on average, in the 39 that have several. In rev-vdW-DF2 the change between 92 like pairs was off by 14 kJ/mol (81% of its mean size), with the right sign in 40 of the 53 changes of 10 kJ/mol or more.", "On 29, the kelvins at which a measured pressure is reached were off by 8%, 12%, 8% and 12%, in that order of methods, and the pressures by a mean 1.0, 1.6, 1.0 and 1.7 powers of ten. For the 16 metal-organics, hypothetical packings included, log10 of the calculated pressure over the measured one averaged +1.2, +1.9, +0.1 and +2.4, and 9 M(acac)3's entropies of sublimation were 12 to 20% too high, which r²SCAN+rVV10's high enthalpies offset.", "Hypothetical packings were off by 24% in 25 enthalpies and 15% in 6 temperatures, in rev-vdW-DF2. The worst temperature, ZrBr4's, was off by -44%.", "A second DFT program, our DFT code, repeated 44 early crystals' static energies on the same structures. It differed by a mean 1.5% in r²SCAN+rVV10, but was always lower in rev-vdW-DF2: by 4 to 7% for compounds with carbon, and by up to 18% for halides.", "In small crystals, 680 eV (six tested) or finer grids (five) moved the static energies by 0.6% at most. Another 3 Å on the least vacuum and the mesh's least repeat (eleven) moved them by up to 0.3%, or 2% in SbI3. A larger cell for the vibrations moved six crystals' entropies by up to 1.6%, and their lowest optical modes by up to 7%, but in 39 whose first cell had forces of over 0.04 eV/Å it moved the entropy by up to 6%, and in 17 of those a low mode by 10 to 58%. ", "For a random 30 early molecules of over 35 atoms, a longer search of the gas's shapes, from another seed, gained at most 0.6 kJ/mol (0.3% of the static energy). "], "spin": {"net_unpaired_electrons": "0", "about": "No other spin of the crystal's own molecule was calculated. The monomer's spin was chosen separately."}, "sublimation": [{"change": "Cu4(O2CCF3)4, crystal → Cu4(O2CCF3)4, gas", "static_energy_kJ_per_mol": {"rev-vdW-DF2": 134.2, "r²SCAN-D4": 167.2, "r²SCAN+rVV10": 190.3, "PBE0-D4": 145.0, "range": "56.1 kJ/mol, 35% of their mean size"}, "enthalpy_at_298_K_kJ_per_mol_guessed_as_2RT_less": {"rev-vdW-DF2": 129.3, "r²SCAN-D4": 162.3, "r²SCAN+rVV10": 185.4, "PBE0-D4": 140.0, "range": "56.1 kJ/mol, 36% of their mean size"}}, {"change": "1/4 Cu4(O2CCF3)4, crystal → CuC2F3O2 (the monomer), gas", "static_energy_kJ_per_mol": {"rev-vdW-DF2": 254.5, "r²SCAN-D4": 283.7, "r²SCAN+rVV10": 292.7, "PBE0-D4": 243.6, "range": "49.1 kJ/mol, 18% of their mean size"}, "enthalpy_at_298_K_kJ_per_mol_guessed_as_2RT_less": {"rev-vdW-DF2": 249.5, "r²SCAN-D4": 278.8, "r²SCAN+rVV10": 287.7, "PBE0-D4": 238.6, "range": "49.1 kJ/mol, 19% of their mean size"}}], "parts_of_the_first_static_energy_kJ_per_mol": {"parting_the_rigid_molecules_in_rev-vdW-DF2": 149.6, "their_relaxing_in_the_gas_in_rev-vdW-DF2": -15.4, "the_D4_term_of_r²SCAN-D4": 84.0, "the_D4_term_of_PBE0-D4": 150.2}, "in_rev-vdW-DF2": {"mean_bonds_Å": {"measured": {"Cu–O": 1.87, "Cu to Cu (bridged, and perhaps no bond)": 2.782}, "relaxed_crystal": {"Cu–O": 1.882, "Cu to Cu (bridged, and perhaps no bond)": 2.672}, "gas": {"Cu–O": 1.86, "Cu to Cu (bridged, and perhaps no bond)": 2.67}}, "crystal": {"density_g_per_cm3": 2.79, "short_contacts_between_molecules_Å": {"F···C": 2.68, "F···O": 2.77, "O···O": 2.93, "Cu···Cu": 3.3}, "space_group": "P2_1/c", "hall_symbol": "-P 2ybc", "cell_Å_and_degrees": [9.753, 14.906, 12.079, 90.0, 106.796, 90.0], "fractional_sites": "Cu 0.9918 0.5634 0.3810; Cu 0.2121 0.6797 0.4417; Cu 0.2535 0.5059 0.4997; Cu 0.4674 0.6197 0.5713; F 0.9150 0.7037 0.7097; F 0.9657 0.8322 0.6429; F 0.7666 0.7624 0.5533; F 0.0644 0.4027 0.0844; F 0.2971 0.3936 0.1578; F 0.1975 0.5228 0.0908; F 0.4941 0.5636 0.2016; F 0.6248 0.6849 0.2586; F 0.4049 0.6961 0.1445; F 0.1885 0.6315 0.8451; F 0.4166 0.6031 0.9267; F 0.2637 0.4918 0.8780; O 0.9162 0.6332 0.4793; O 0.1091 0.7259 0.5394; O 0.0435 0.5037 0.2639; O 0.3060 0.6775 0.3254; O 0.2759 0.4689 0.3550; O 0.5236 0.6272 0.4360; O 0.2343 0.5209 0.6506; O 0.4195 0.6189 0.7101; C 0.9855 0.6990 0.5358; C 0.1660 0.4745 0.2675; C 0.4344 0.6535 0.3425; C 0.3198 0.5711 0.7245; C 0.9070 0.7511 0.6106; C 0.1821 0.4468 0.1486; C 0.4905 0.6511 0.2352; C 0.2978 0.5738 0.8462"}, "gas": {"Cu4(O2CCF3)4": {"search": "The learned potential OrbMol-v2 relaxed 24 shaken starts, with any groups turned, and no other isomer tried. DFT relaxed the shape that it has in the crystal's start, and the potential's lowest. The second ended lower, by 1.2 kJ/mol.", "ligand_atoms_at_bonding_distance": "Cu has 2 O (×4)", "dipole_D": 0.05, "structure_Å": "Cu -0.447 1.910 -1.229; Cu 1.053 -0.257 -0.794; Cu -1.033 0.252 0.779; Cu 0.465 -1.914 1.215; F 2.546 4.276 1.109; F 3.642 2.469 1.694; F 4.015 3.392 -0.268; F -3.453 -0.332 -3.694; F -4.828 0.360 -2.122; F -3.979 -1.668 -2.036; F -1.726 -4.476 -1.727; F 0.149 -4.407 -2.873; F -1.478 -2.996 -3.327; F 1.478 2.277 3.923; F 2.734 0.507 4.236; F 0.758 0.632 5.193; O 0.979 2.837 -0.499; O 2.208 0.981 -0.004; O -1.920 1.159 -2.060; O 0.213 -1.572 -1.823; O -2.347 -0.352 -0.407; O -0.163 -3.036 -0.116; O -0.053 0.937 2.217; O 1.124 -0.965 2.661; C 1.969 2.226 -0.002; C -2.539 0.187 -1.537; C -0.215 -2.653 -1.321; C 0.789 0.240 2.857; C 3.055 3.110 0.658; C -3.712 -0.386 -2.370; C -0.844 -3.649 -2.326; C 1.464 0.934 4.066"}, "CuC2F3O2 (the monomer)": {"search": "The learned potential OrbMol-v2 relaxed 24 shaken starts, with its groups turned and its ligands swung about the metal. DFT relaxed the shape that it has in the crystal's start, and the potential's lowest. They ended within 0.3 kJ/mol.", "net_unpaired_electrons": 0, "ligand_atoms_at_bonding_distance": "Cu has 2 O", "dipole_D": 4.63, "structure_Å": "Cu 1.245 -1.389 -1.069; F -1.720 1.860 -0.032; F -1.870 0.546 1.718; F -0.213 1.976 1.571; O -0.294 -1.144 0.360; O 0.717 0.547 -0.713; C -0.130 0.085 0.116; C -1.002 1.125 0.860"}}}, "run_times": ["r²SCAN single point on a molecule, to choose its spin, in VASP, 3 runs (8 to 32 atoms): 40 to 171 s each on 16 vCPUs (AMD EPYC, Intel Xeon).", "rev-vdW-DF2 relaxation of a crystal and its cell in VASP (128 atoms): 7,157 s on 16 vCPUs (Intel Xeon).", "single points on a crystal, up to r²SCAN+rVV10, in VASP (128 atoms): 2,376 s on 16 vCPUs (AMD EPYC).", "single points on a crystal, up to PBE0, in VASP (128 atoms): 14,167 s on 32 vCPUs (AMD EPYC).", "rev-vdW-DF2 single point on a molecule in its crystal's shape, in VASP (32 atoms): 215 s on 16 vCPUs (AMD EPYC).", "a search of a molecule's shapes, with the learned potential OrbMol-v2, 2 runs (8 to 32 atoms): 30 to 71 s each on 8 vCPUs (AMD EPYC).", "rev-vdW-DF2 relaxation of a molecule in VASP, 4 runs (8 to 32 atoms): 435 to 2,974 s each on 16 vCPUs (AMD EPYC, Intel Xeon).", "single points on a molecule, up to r²SCAN+rVV10, in VASP, 2 runs (8 to 32 atoms): 257 to 1,026 s each on 16 vCPUs (AMD EPYC, Intel Xeon).", "single points on a molecule, up to PBE0, in VASP, 2 runs (8 to 32 atoms): 90 to 1,089 s each on 16 vCPUs (AMD EPYC, Intel Xeon)."]}